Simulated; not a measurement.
{"formula": "Cu2MoSe4", "space_group": "P-42m", "property": "point defect", "of": {"defect": "interstitial Cu"}, "method": {"name": "r²SCAN+rVV10 supercell at one k-point, searched from several starting structures in PBEsol, corrected for its size, and set against HSE06's band edges", "program": "VASP 6.6.1, with our DFT code for the band edges and the permittivity, and pydefect 0.10.1 for the correction"}, "notes": ["Charges from +3 to −1 were calculated, in a supercell of 56 atoms whose images lie 11.0 Å apart. There, at one mean-value k-point, away from Γ, VASP relaxed nine defect structures with PBEsol, and then, with r²SCAN+rVV10, the best at each charge that the defect held. A relaxation stops, often at its first step in the second functional, once it is predicted to gain under 4 meV more in the first or 8 meV in the second, and that gain is counted. One that runs out of steps may have up to 50 meV left. The size correction (after Kumagai and Oba) uses a static permittivity of 6.4 to 8.6 by axis.", "Where Cu has a partly filled d or f shell, its levels are less sure, since r²SCAN misplaces such a shell.", "The remaining notes are on the crystal's structure and ground state.", "r²SCAN+rVV10 puts Cu's and Ag's filled d levels too high, so such a compound's gap is typically 0.6 to 1.1 eV too narrow, and can close."], "caution": "Some of these results are doubtful; see the notes after them.", "structure": {"cell": {"a": 5.497, "c": 5.48}, "sites": [["Cu", "2e", 0.5, 0, 0], ["Mo", "1a", 0, 0, 0], ["Se", "4n", 0.2441, 0.2441, 0.2566]], "relaxed_in": "r²SCAN+rVV10", "starting_structure": "a calculated one from the Alexandria database"}, "values": {"host_band_gap_eV": 1.35, "stable_charges": [1, 0], "transition_levels": [{"charges": "+1/0", "above_valence_band_eV": 1.17, "below_conduction_band_eV": 0.19, "kind": "probably a shallow donor"}], "formation_energy_with_fermi_level_at_valence_band_top_eV": {"+1": 0.07, "0": 1.23}, "formation_energy_with_fermi_level_in_mid_gap_eV": 0.74, "growth_for_these_energies": {"favours_the_defect": "most", "chemical_potentials_from_elements_at_0_K_eV": {"Cu": -0.16}, "in_equilibrium_with": ["the phases into which the crystal would decompose, in its place", "solid CuSe from our own calculations", "solid Cu₃Se₂ from the Materials Project"]}, "opposite_growth": {"chemical_potentials_from_elements_at_0_K_eV": {"Cu": -0.32}, "in_equilibrium_with": ["the phases into which the crystal would decompose, in its place", "solid CuSe from our own calculations", "solid CuSe₂ from the Materials Project"], "adds_to_formation_energy_eV": 0.16}, "unpaired_electrons": {"+1": 0, "0": 1}}, "ground_state": {"method": "r²SCAN+rVV10", "program": "our DFT code", "energy_above_hull_meV_per_atom": 45, "magnetic_order": "none"}, "notes_on_the_results": {"notes": ["Aligned by the mean electrostatic potential, HSE06's valence-band top lies 0.35 eV below r²SCAN+rVV10's, and its conduction-band bottom 0.17 eV above r²SCAN+rVV10's, whose gap is 0.83 eV with the supercell's settings. Unless it is said below, a deep level stays put while those edges move, so its depth changes by that edge's shift.", "At a charge of 0 the electron has a wide orbital made of the band's own states, so that electron's energy is counted from the conduction-band bottom, and moves with it from r²SCAN to HSE06.", "At a charge of +1, it has 3 Se at 2.44 to 2.51 Å, 2 Cu at 2.54 Å and 1 Mo at 2.91 Å. At a charge of 0, with one unpaired electron and 64% of the atoms' spin on three Mo, it has 3 Se at 2.46 to 2.50 Å, 2 Cu at 2.56 Å and 1 Mo at 2.92 Å.", "These energies put the crystal 45 meV per atom above its competing phases of other formulas, so it is taken as level with them, which narrows the chemical potentials' range or fixes them. From its element at 0 K, whatever else that would form, it costs 0.16 eV less.", "The following capture's numbers are only for information, and aren't settled, since a carrier has a wide orbital, which so small a cell confines. At a charge of 0 the defect can capture a hole from the valence-band top, which frees 1.17 eV. The atoms then move, by 1.4 amu^½ Å in mass-weighted distance, and give 0.02 eV to phonons, so the emission peaks at 1.14 eV. They relax too little within the cell for the phonons' energy to be told from noise, but by a classical estimate the band is 0.08 eV wide at half its height at 300 K. As it came, that energy is 34 meV, for a Huang–Rhys factor of 0.7, which is only for information. The two states' parabolas cross 14.7 eV up, which is the classical barrier to capture without light. Any error in HSE06's gap passes into these energies.", "With the Fermi level at the valence-band top, the formation energy is 2.82 eV at a charge of −1. By these runs that charge is never stable, and in a larger cell the defect may not keep it.", "The level (+1/0) is probably shallow, since nearly all of its depth is the correction for the cell's size. Each charge's spin was chosen at a k-point that splits degenerate levels, and in PBEsol unless another came close there, so a higher one may be the true one. Only its likeliest places were calculated, so a lower one may have been missed. Only the nearest neighbours are listed, so longer bonds may be left out.", "The remaining notes are on the crystal's structure and ground state.", "Another structure of this formula, one built by analogy with a form of Cu₂WSe₄, in space group I-42m, lies 8 meV per atom below the crystal."], "on_the_method": {"known_error": "This sort of defect wasn't checked systematically, but donors' levels deeper than 0.1 eV were 0.4 eV from measured ones on average, and anion vacancies' 0.6 eV; formation energies were 0.5 eV off for Schottky and Frenkel pairs, nearly all in halides, and a like calculation of neutral oxygen vacancies was 0.8 eV off."}}, "run_times": {"this_property": ["Our DFT code, r²SCAN single point, 2 runs (7 atoms): 7 s (54 k-points) and 14 s (250 k-points) on 4 vCPUs (AMD EPYC).", "Our DFT code, r²SCAN single point with band energies, 4 runs (7 atoms): from 11 s (108 k-points, bands at 4 k-points) to 22 s (128 k-points, bands at 99 k-points) on 4 vCPUs, summing to 61 s.", "Our DFT code, HSE06 single point with band energies (7 atoms, 5×5×5 k-mesh, bands at 6 k-points): 60 s on 16 vCPUs (AMD EPYC).", "Our DFT code, r²SCAN DFPT Γ-point phonons, permittivity and Born charges with their ground state (7 atoms, 128 k-points, further k-points of its own for the field's response): 34 s on 16 vCPUs (AMD EPYC).", "pydefect, finite-size charge corrections, 12 runs: 2 to 3 s each on 4 vCPUs, summing to 32 s.", "Its runs, timed or not, include those on the perfect crystal, and any on an element, but not those behind its hull of competing phases."]}}